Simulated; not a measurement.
{"formula": "Y4RuZn3", "space_group": "Pmmm", "property": "electric field gradients and quadrupole couplings", "method": {"name": "r²SCAN", "program": "dft", "known_error": "In our tests on 74 crystals, 83 quadrupole couplings of various elements lay typically 10% from the measured ones, and within 25% four times in five, though small ones can be far off."}, "notes": ["The gradients are for atoms at rest. Vzz is the tensor's principal value of largest size. A coupling is the size of eQVzz/h, for the isotope's tabulated quadrupole moment Q (Stone, IAEA, INDC(NDS)-0833, 2021). A site's number counts its element's sites in the structure's order."], "caution": "Some of these results are doubtful; see the notes after them.", "structure": {"cell": {"a": 3.509, "b": 4.999, "c": 9.944}, "sites": [["Y", "1a", 0, 0, 0], ["Y", "1c", 0, 0, 0.5], ["Y", "2r", 0, 0.5, 0.2345], ["Ru", "1f", 0.5, 0.5, 0], ["Zn", "1h", 0.5, 0.5, 0.5], ["Zn", "2s", 0.5, 0, 0.2512]], "relaxed_in": "r²SCAN", "starting_structure": "a guess, made by putting other elements into another crystal's structure, and relaxing or resizing it with learned potentials"}, "values": {"sites": {"Y1": {"Vzz_1e21_V_per_m2": 5.47, "asymmetry": 0.52}, "Y2": {"Vzz_1e21_V_per_m2": 0.79, "asymmetry": 0.92}, "Y3": {"Vzz_1e21_V_per_m2": -1.95, "asymmetry": 0.55}, "Ru": {"Vzz_1e21_V_per_m2": 4.16, "asymmetry": 0.06, "isotope": "101Ru", "quadrupole_coupling_size_MHz": 46.3, "highest_NQR_line_MHz": 13.9}, "Zn1": {"Vzz_1e21_V_per_m2": -0.88, "asymmetry": 0.19, "Vzz_axis": "along b", "isotope": "67Zn", "quadrupole_coupling_size_MHz": 2.6, "highest_NQR_line_MHz": 0.775}, "Zn2": {"Vzz_1e21_V_per_m2": 0.35, "asymmetry": 0.33, "Vzz_axis": "along b", "isotope": "67Zn", "quadrupole_coupling_size_MHz": 1.03, "highest_NQR_line_MHz": 0.303}}}, "ground_state": {"method": "r²SCAN", "program": "dft", "energy_above_hull_meV_per_atom": 10, "magnetic_order": "none"}, "notes_on_the_results": {"notes": ["At Zn2, a coarser mesh of k-points changes the gradient by 6%.", "At Y1, Y2, Y3 and Ru, a coarser mesh of k-points may change the gradient by up to a quarter, or by 0.04 × 10²¹ V/m² where it is small.", "Where the asymmetry is near 1, Vzz's sign and axis say little."]}, "run_times": {"this_property": ["r²SCAN single point with electric field gradients, 2 runs (8 atoms): 12 s (1,100 k-points) and 23 s (2,244 k-points) on 16 vCPUs."]}}